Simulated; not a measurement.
{"title": "Diffusion of Cr through ScAl, by Al vacancies", "series": ["Cr in intermetallic compounds, on a host atom's site", "Guests in ScAl, on the Al site"], "method": "Plane-wave PAW DFT in our DFT code, in a neutral periodic cell of the ideal crystal, of fixed size, at 0 K, with no zero-point energy or spin–orbit coupling. The learned potential PET-OMat-S 1.0 proposed starting structures, and gives none of the values. r²SCAN relaxed them with quicker settings: a 2×2×2 k-mesh, a smearing of 0.2 eV, coarser grids, larger cores for a host's late metals, and plane waves that fade out around 390 eV. r²SCAN's energies are single points at those structures, on a 5×5×5 mesh (interpolated from a coarser one) with that cutoff at 510 eV and a search for lower electronic and magnetic states, and are extrapolated from a smearing of 0.1 eV to none. PBEsol, RPBE and optB86b-vdW gave single points on the coarse mesh, with spin only where r²SCAN has moments and with those structures stretched to each one's own lattice, and take r²SCAN's correction for the mesh.", "search": "The potential found 13 forms and tried 77 paths between them. r²SCAN then made 13 relaxations, screened the saddles that could matter by single points, and made 7 climbing-image elastic bands, from bent starts. No saddle's vibrations were calculated. The search allows one vacancy, within 6.1 Å of the guest, and at most one host atom on a wrong site, so it leaves out clusters of vacancies. This is diffusion through the perfect lattice, while in a real film grain boundaries are often much faster.", "definitions": "The migration barrier is the highest saddle of the lowest path found on which the guest can travel without end, over the defect's lowest form. The pair has to travel as a whole, so the vacancy must also get round the guest, or leave it and come back. A binding energy is positive where the two attract. The activation energies are the highest saddle over the lone guest on its site, with and without the cost of making the vacancy, and hold at low temperature while few guests are paired. But where a vacancy costs less than the binding energy, most guests on these sites are paired in equilibrium, so the one with equilibrium vacancies counts from the pair, and equals the migration barrier. Clusters aren't allowed for. A guest that prefers another sort of site has to pay that difference too. A removed host atom goes to a reservoir at either of two limits. Each is where the host meets that pure element (hexagonal close-packed Sc; face-centred cubic Al) or, if that comes first, where the other element's vacancies cost nothing. Each method has its own limits, which are named as in r²SCAN. These are outer bounds, which ignore antisites, the host's other compounds and any that the guest would form. A relaxation volume is by how much the defect would swell a free crystal, and directions are on the conventional cell's three axes.", "known_errors": "Against measurements, the main method's activation energies with equilibrium vacancies, taken at a pure element's chemical potential or midway between the two and not at these records' narrower limits, were 51% off on average (2.25 eV, and at worst 101% too high, for Mo in MoSi₂) for 10 cases in TiC, ZrC, NbC, NiAl, MoSi₂, TiSi₂, CoSi₂ and TiN, and 9 were too high. That misses our mark for the values. The other functionals erred alike. The cell's size and the search's limits explain a part. The rest, which wasn't tested, is probably that real samples are off stoichiometry, and diffuse by clusters of defects or along boundaries. So diffusion in a real film may be many decades faster. The barrier wasn't checked apart from the other terms. In tests, a final mesh 1.6 times as dense moved 9 barriers by 0.01 eV on average (0.4% of their size, and 0.03 eV at most), and 21 vacancies' formation energies by 0.03 eV on average (1.4% of their size, and 0.13 eV at most). Cells of twice the size moved 14 barriers by 0.09 eV on average (3.0% of their size, and 0.39 eV at most), and 12 vacancies' formation energies by 0.07 eV on average (2.3% of their size, and 0.29 eV at most). VASP in our DFT code's place moved 7 barriers by 0.01 eV on average (0.3% of their size, and 0.02 eV at most), and 4 vacancies' formation energies by 0.01 eV on average (0.3% of their size, and 0.02 eV at most). The search can miss a lower path or form. Of 53 routes that a test searched again, twice as hard and with other potentials, 4 ended with a saddle or a resting form over 0.1 eV lower, and 2 with one that much higher, by up to 23% of the barrier. Binding energies are less sure in proportion. The denser mesh moved 7 of them by 0.03 eV on average (9% of their size, and 0.06 eV at most), and the larger cells moved 10 by 0.04 eV (10%, and 0.14 eV at most).", "doubts": ["Some of these results are doubtful; see the notes after them."], "host": {"name": "ScAl", "structure": "CsCl type", "space_group": "Pm-3m (221)", "r²SCAN lattice constants, Å": [3.371, 3.371, 3.371], "r²SCAN bulk modulus, GPa": 81, "supercell": "108 sites, at least 14.3 Å from their images", "formation energy, eV per atom": {"r²SCAN": -0.49, "PBEsol": -0.47, "RPBE": -0.43, "optB86b-vdW": -0.48}, "r²SCAN mean Bader charges, e": {"Sc": 1.28, "Al": -1.28}, "r²SCAN chemical potentials, in eV from the pure elements'": {"Sc-rich": {"Sc": 0.0, "Al": -0.98}, "Al-rich": {"Sc": -0.98, "Al": 0.0}}}, "values": {"migration barrier, eV": {"r²SCAN": 2.81, "PBEsol": 2.66, "RPBE": 2.45, "optB86b-vdW": 2.55}, "vacancy's formation energy, eV": {"against pure Al": {"r²SCAN": 1.44, "PBEsol": 1.51, "RPBE": 1.24, "optB86b-vdW": 1.44}, "Sc-rich": {"r²SCAN": 0.45, "PBEsol": 0.58, "RPBE": 0.38, "optB86b-vdW": 0.49}, "Al-rich": {"r²SCAN": 1.44, "PBEsol": 1.51, "RPBE": 1.24, "optB86b-vdW": 1.44}}, "activation energy with equilibrium vacancies, eV": {"Sc-rich": {"r²SCAN": 3.29, "PBEsol": 3.32, "RPBE": 2.88, "optB86b-vdW": 3.13}, "Al-rich": {"r²SCAN": 4.27, "PBEsol": 4.25, "RPBE": 3.75, "optB86b-vdW": 4.08}}, "binding energy of the lowest pair, eV": {"r²SCAN": -0.03, "PBEsol": -0.08, "RPBE": -0.05, "optB86b-vdW": -0.09}, "activation energy at a fixed concentration of vacancies, eV": {"r²SCAN": 2.84, "PBEsol": 2.74, "RPBE": 2.51, "optB86b-vdW": 2.63}, "r²SCAN binding energy of a pair 5.84 Å apart, eV": -0.03, "the path's highest hop that moves the guest": {"in which": "the guest moves 2.55 Å", "its top over the lowest pair, eV": {"r²SCAN": 1.6, "PBEsol": 1.73, "RPBE": 1.43, "optB86b-vdW": 1.6}}, "directions": "That barrier is for travel in all three dimensions.", "agreement": "r²SCAN, PBEsol, RPBE and optB86b-vdW put the migration barrier from 2.45 to 2.81 eV, a spread of 13% of r²SCAN's value."}, "rates": {"about": "Each is log₁₀ of a rate in s⁻¹, as ν exp(−E/kT) with that functional's energy. ν is 6.6 THz, the frequency in a sine-shaped well of the limiting hop's r²SCAN height, length and mass. That leaves out the entropy and the number of equivalent hops, which can add two or more decades, and an error of 0.1 eV is 0.75 decades at 400 °C.", "one pair's passages over the highest saddle": {"100 °C": {"r²SCAN": -25.1, "PBEsol": -23.2, "RPBE": -20.3, "optB86b-vdW": -21.6}, "400 °C": {"r²SCAN": -8.2, "PBEsol": -7.1, "RPBE": -5.6, "optB86b-vdW": -6.3}, "800 °C": {"r²SCAN": -0.4, "PBEsol": 0.3, "RPBE": 1.3, "optB86b-vdW": 0.9}}}, "the lowest form, in r²SCAN": {"form": "The guest is on a site of Al, 0.01 Å from its centre. Empty site: Al (5.8 Å from the guest).", "guest's nearest atoms' distances, Å": {"Sc": [2.91, 2.91, 2.91, 2.94, 2.94, 2.94, 2.95, 3.07], "Al": [3.32, 3.32, 3.32, 3.33, 3.33, 3.33]}, "guest's Bader charge, e": -0.86, "guest's Bader volume, Å³": 23.2, "guest's moment, μB": 3.47, "relaxation volume, Å³": -1.8, "guest's moment in the other methods, μB": {"PBEsol": 1.91, "RPBE": 2.87, "optB86b-vdW": 2.0}, "atoms around the guest (x y z from it, Å)": "Sc 1.68 -1.68 -1.68; Sc -1.68 -1.68 1.68; Sc 1.68 1.68 1.68; Sc -1.70 -1.69 -1.70; Sc -1.70 1.70 1.69; Sc 1.70 1.70 -1.70; Sc -1.70 1.70 -1.70; Sc 1.78 -1.77 1.77; Al 0.02 -3.32 0.02; Al 0.02 -0.02 3.32; Al -3.32 0.00 0.00; Al 3.33 -0.02 0.02; Al 0.00 0.00 -3.33; Al 0.00 3.33 0.00"}, "the highest saddle, in r²SCAN": {"on a hop in which": "an atom of Al moves 3.39 Å", "that atom's nearest atoms' distances, Å": {"Sc": [2.64, 2.65, 2.66, 2.66]}, "guest's nearest atoms' distances, Å": {"Sc": [2.86, 2.87, 2.89, 2.89, 2.97, 2.97, 2.99, 3.0], "Al": [3.12, 3.17, 3.33, 3.4, 3.41]}, "guest's Bader charge, e": -1.02, "guest's Bader volume, Å³": 24.4, "guest's moment, μB": 3.48, "relaxation volume, Å³": 9.7, "guest's moment in the other methods, μB": {"PBEsol": 1.94, "RPBE": 2.85, "optB86b-vdW": 2.07}, "atoms around the guest (x y z from it, Å)": "Sc 1.63 1.77 -1.56; Sc 1.63 -1.77 -1.56; Sc -1.80 1.65 -1.55; Sc -1.80 -1.65 -1.55; Sc -1.55 1.60 1.96; Sc -1.55 -1.61 1.95; Sc 1.63 -1.90 1.65; Sc 1.63 1.89 1.65; Al -0.02 0.00 -3.12; Al 3.16 0.00 0.11; Al -3.32 0.00 0.29; Al -0.20 3.40 0.08; Al -0.20 -3.40 0.08"}, "path": {"about": "Energies here are r²SCAN's with the quicker settings, over form A, which is the lowest with the final ones. These hops can be repeated without end, and each round advances the guest by 1.95 Å along [1 1 -1] on average.", "forms": {"A": {"energy, eV": 0.0, "form": "The guest is on a site of Al, 0.01 Å from its centre. Empty site: Al (5.8 Å from the guest)."}, "B": {"energy, eV": 0.01, "form": "The guest is on a site of Al, 0.01 Å from its centre. Empty site: Al (4.8 Å from the guest)."}, "C": {"energy, eV": 0.03, "form": "The guest is on a site of Al, 0.16 Å from its centre. Empty site: Al (3.5 Å from the guest)."}, "D": {"energy, eV": 0.59, "form": "The guest is on a site of Al, 0.03 Å from its centre. Empty or shared site: Sc (2.9 Å from the guest). An atom of Sc (3.0 Å from the guest) stands on a site of Al."}, "E": {"energy, eV": 1.32, "form": "The guest is on a site of Sc, 0.35 Å from its centre. Empty or shared site: Al (2.6 Å from the guest). An atom of Sc (2.9 Å from the guest) stands on a site of Al."}}, "hops": [{"from": "A", "to": "B", "in which": "an atom of Al moves 3.38 Å", "top, eV": 2.72}, {"from": "B", "to": "C", "in which": "an atom of Al moves 3.39 Å", "top, eV": 2.77}, {"from": "C", "to": "D", "in which": "an atom of Sc moves 2.18 Å", "top, eV": 0.73}, {"from": "D", "to": "E", "in which": "the guest moves 2.55 Å", "top, eV": 1.55}, {"from": "E", "to": "E", "in which": "an atom of Sc moves 3.49 Å", "top, eV": 2.06}, {"from": "E", "to": "D", "in which": "the guest moves 2.55 Å", "top, eV": 1.55}, {"from": "D", "to": "C", "in which": "an atom of Sc moves 2.18 Å", "top, eV": 0.73}, {"from": "C", "to": "B", "in which": "an atom of Al moves 3.39 Å", "top, eV": 2.77}, {"from": "B", "to": "A", "in which": "an atom of Al moves 3.38 Å", "top, eV": 2.72}]}, "notes_on_the_results": {"doubts": ["With the highest saddle the whole cell distorts (its far half by 0.10 Å), so that energy may depend much on the cell's size.", "A host atom's hop limits the path, and atoms can take wrong sites well under its top. Cycles with two host atoms on wrong sites weren't tried, so the barrier is an upper bound."]}, "run_times": ["r²SCAN relaxation of the perfect supercell, in our DFT code (108 atoms): 83 s on 16 vCPUs (AMD EPYC).", "r²SCAN single points at the full cutoff, on the fine mesh with a search for lower electronic states, and on the coarse mesh, in our DFT code, 9 runs (107 to 108 atoms): 32 to 58 s each on one H100.", "single points in PBEsol, RPBE, optB86b-vdW, in our DFT code, 4 runs (107 to 108 atoms): 12 to 160 s each on one H100.", "relaxations of a reference crystal or molecule in each functional, in our DFT code, 8 runs (1 to 2 atoms): 6 to 24 s each on 8 vCPUs (AMD EPYC, AMD EPYC 9755, Intel Xeon).", "a search for forms and paths with the learned potential PET-OMat-S 1.0, which only proposes structures (107 atoms): 523 s on 8 vCPUs (AMD EPYC).", "a stretch of the search for the lowest path, which is many r²SCAN relaxations and elastic bands, in our DFT code (107 atoms): 464 s on one H100.", "a search for single sites' forms with the learned potential PET-OMat-S 1.0, which only proposes structures, 2 runs (107 to 108 atoms): 44 to 127 s each on 4 vCPUs (AMD EPYC, Intel Xeon).", "r²SCAN relaxations of one site, in our DFT code, 2 runs (107 to 108 atoms): 117 to 347 s each on 8 vCPUs (AMD EPYC, AMD EPYC 9755)."]}